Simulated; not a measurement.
{"step": "Si–H + H′₂ → Si–H′ + HH′", "site": "a dangling bond on Si, backed by three Si", "place": "0.7 Å into the Si from interface 2, the lower (001) face of Si under HfO₂", "stack": "HfO₂ on Si(001)", "series": ["a molecule that takes the H off one passivated site (at H124, a dangling bond on Si, backed by three Si) in a stack of HfO₂ on Si(001), by the molecule", "the step X–H + H′₂ → X–H′ + HH′ (X is the site's own atom), at the dangling bonds in a stack of HfO₂ on Si(001)"], "model": "The clean cell has 237 atoms and is 10.9 × 10.9 Å in the plane. It repeats 17 Å of Si and 14 Å of amorphous HfO₂, with no vacuum. The cell is a periodic stack of 17 Å of Si(001), at its own r²SCAN lattice in the plane, and 14 Å of amorphous HfO₂, of about 10.0 g/cm³. The channel's two faces have 24 Si–O and 4 Si–H bonds, and 2 Si–Si between their own atoms. The film has just enough oxygen to close every shell. The learned potentials NEP89 and PET-MAD melted the film and cooled it over about 160 ps, with restraints that kept the faces' chosen bonds, the layers and a small dipole, and kept it from crystallising. It was chosen from several such quenches for a clean gap and a weak field in the channel, in r²SCAN. r²SCAN made and undid 24 defects in it, to let it settle, and relaxed its atoms and its period. A real interface has many local structures, and this is only one model.", "method": "Plane-wave PAW DFT in our DFT code, with waves that fade out about a cutoff of 510 eV and end at 561, the one k-point (¼, ¼, ¼) and 0.01 eV of Gaussian smearing. A model of springs sketched routes for this step, with its possible partners and the sides from which they meet. A learned potential followed those, and proposed 2 routes. The meta-GGA r²SCAN took a single point at each one's top, and relaxed the ends of the lowest 1, with all atoms free in a fixed lattice. It ran a climbing-image nudged elastic band of five inner images on 1 of them. The screened hybrid HSE06 then relaxed that route's ends and band again. The values in the double range-separated hybrid HISS are single points on HSE06's structures. The values in r²SCAN+rVV10 and the GGA RPBE are single points on r²SCAN's structures. The periodic images of each stage's fitted dipole are removed by this study's own model of layered dielectrics. Every functional's start, top and end were solved with a search for lower electronic states. This is one step at one site of one model, and another mechanism can be lower. The energies have no vibrations, tunnelling or temperature.", "known_errors": "Against 10 measured activation energies of H₂'s reaction with dangling bonds and of the H's loss, with zero-point terms, HSE06 was 0.35 eV off on average (16% of their size). That missed our marks, but beat predicting no change between like cases. The others' mean misses were: HISS 0.36 eV (17%), r²SCAN 0.39 eV (18%). At the Si and Ge of a channel, its barriers counted from H₂ in the gas were on average 0.33 eV too low (21%), and its energies to free an H atom 0.48 eV too high (18%). Some of the measured barriers count from H₂ dissolved in the oxide, which could move that first error by 0.1 eV (6%) either way. Those are all in Si, SiGe, SiC or SiO₂, and no other material's, passivant's or step's energy was checked. In 162 cases drawn at random, a wider search from another seed found a top over 0.1 eV lower in r²SCAN for 11, by up to 1.05 eV (65% of its barrier). In 124 cases, VASP's r²SCAN barrier on the same structures differed by 0.01 eV on average (0.9%).", "conventions": "The reaction energy is the end's less the start's. Each is this route's own local minimum, with the reactants or the products side by side, and their lowest form can lie well under it. Atoms keep their numbers in the clean stack, but for added ones and the site's own H, which follow those, and z runs across the layers. Each near atom is given in one periodic image, so a bond may cross the cell's edge. An IAO charge is an atom's charge in our DFT code's intrinsic atomic orbitals.", "bonds_in_HSE06": {"broken": ["Si6–H238", "H239–H240"], "formed": ["Si6–H239", "Hf169–H240", "H238–H240"]}, "barrier_eV": {"HSE06": 1.74, "HISS": 1.81, "r²SCAN": 1.8, "r²SCAN+rVV10": 1.81, "RPBE": 1.78}, "reverse_barrier_eV": {"HSE06": 1.42, "HISS": 1.48, "r²SCAN": 1.45, "r²SCAN+rVV10": 1.46, "RPBE": 1.36}, "reaction_energy_eV": {"HSE06": 0.32, "HISS": 0.33, "r²SCAN": 0.35, "r²SCAN+rVV10": 0.36, "RPBE": 0.42}, "eV over the neutral passivated site alone and H₂ in the gas": {"start": {"HSE06": 0.12, "HISS": 0.08, "r²SCAN": 0.05, "r²SCAN+rVV10": -0.07, "RPBE": 0.38}, "top": {"HSE06": 1.87, "HISS": 1.89, "r²SCAN": 1.85, "r²SCAN+rVV10": 1.74, "RPBE": 2.16}, "end": {"HSE06": 0.45, "HISS": 0.41, "r²SCAN": 0.4, "r²SCAN+rVV10": 0.29, "RPBE": 0.8}}, "agreement_of_the_functionals": {"spread_of_the_barrier": "0.07 eV, or 4% of HSE06's barrier", "all_give_the_reaction_energy_one_sign": true}, "paths": {"HSE06": {"distance_along_it_angstrom": [0.0, 0.87, 2.2, 3.26, 4.6, 5.56, 6.53], "uncorrected_energy_eV": [0.0, 0.15, 1.08, 1.77, 0.8, 0.48, 0.33], "lengths_angstrom": {"Si6–H238": [1.53, 1.54, 1.64, 2.26, 2.55, 2.88, 3.07], "Si6–H239": [3.53, 2.99, 2.26, 1.77, 1.51, 1.51, 1.52], "Hf169–H240": [3.72, 3.42, 3.01, 2.79, 2.16, 2.18, 2.21], "H238–H240": [2.01, 2.04, 1.88, 1.45, 0.77, 0.76, 0.77], "H239–H240": [0.75, 0.74, 0.75, 0.83, 1.68, 2.0, 2.23]}}, "r²SCAN": {"distance_along_it_angstrom": [0.0, 1.18, 2.4, 3.92, 5.32, 6.96, 8.49], "uncorrected_energy_eV": [0.0, 0.01, 0.01, 0.72, 1.82, 0.73, 0.35], "lengths_angstrom": {"Si6–H238": [1.54, 1.53, 1.54, 1.59, 2.22, 2.71, 3.09], "Si6–H239": [3.51, 2.88, 3.4, 2.51, 1.77, 1.51, 1.52], "Hf169–H240": [3.69, 4.18, 3.61, 3.12, 2.77, 2.14, 2.19], "H238–H240": [2.02, 2.67, 2.02, 1.99, 1.43, 0.76, 0.77], "H239–H240": [0.75, 0.74, 0.75, 0.74, 0.84, 1.79, 2.25]}}}, "hydrogen's_vibrations_in_r²SCAN": {"moving_atoms_with_all_others_held": ["H238", "H239", "H240"], "harmonic_modes_per_cm": {"start": [164, 239, 302, 426, 576, 623, 700, 1889, 4338], "top": ["520i", 255, 510, 574, 814, 909, 1340, 1531, 2939], "end": [513, 582, 610, 636, 669, 802, 1088, 1958, 3813]}, "zero_point_energy_to_add_eV": {"barrier": {"H": -0.024, "D": -0.017}, "reverse_barrier": {"H": -0.111, "D": -0.079}, "reaction_energy": {"H": 0.088, "D": 0.062}}}, "rates": {"about": "Estimates as (kT/h) exp(−barrier/kT), with any zero-point term above, and with no entropy or tunnelling. They are for atoms that already lie as at that end, so the supply of a reactant isn't in them. A barrier under 0.15 eV has none, nor has a path with no top between its ends, or an end that is held or that lies over a dip. The isotope ratio is from the harmonic partition functions of the modes above. An error of 0.1 eV is a factor of 18 at 125 °C, and of 6 at 400 °C.", "forward at 125 °C": {"log10_per_second": {"HSE06": -8.8, "HISS": -9.7, "r²SCAN": -9.6, "r²SCAN+rVV10": -9.7, "RPBE": -9.3}, "spread_in_decades": 0.9, "rate_over_that_with_D_for_every_moving_H": 2.1}, "forward at 400 °C": {"log10_per_second": {"HSE06": 0.3, "HISS": -0.2, "r²SCAN": -0.1, "r²SCAN+rVV10": -0.2, "RPBE": 0.0}, "spread_in_decades": 0.5, "rate_over_that_with_D_for_every_moving_H": 1.9}, "reverse at 125 °C": {"log10_per_second": {"HSE06": -3.7, "HISS": -4.4, "r²SCAN": -4.0, "r²SCAN+rVV10": -4.2, "RPBE": -2.9}, "spread_in_decades": 1.5, "rate_over_that_with_D_for_every_moving_H": 2.7}, "reverse at 400 °C": {"log10_per_second": {"HSE06": 3.3, "HISS": 2.9, "r²SCAN": 3.1, "r²SCAN+rVV10": 3.0, "RPBE": 3.8}, "spread_in_decades": 0.9, "rate_over_that_with_D_for_every_moving_H": 2.0}}, "electrons_in_HSE06": {"gap of Si, eV": 1.13, "start": {"iao_charges": {"H238": -0.15, "H239": 0.04, "H240": -0.02, "Si6": 0.07}}, "top": {"iao_charges": {"H238": -0.37, "H239": 0.05, "H240": 0.12, "Si6": 0.24}}, "end": {"iao_charges": {"H238": 0.12, "H239": -0.12, "H240": -0.06, "Si6": 0.05}}}, "ends_in_HSE06": {"start": [{"atom": "H238", "bonds_angstrom": {"Si6": 1.534}}, {"atom": "H239", "bonds_angstrom": {"H240": 0.747}}, {"atom": "H240", "bonds_angstrom": {"H239": 0.747}}, {"atom": "Si6", "bonds_angstrom": {"H238": 1.534, "Si13": 2.325, "Si14": 2.36, "Si7": 2.399}, "bond_angles_degrees": [101.5, 105.8, 107.8, 111.0, 111.6, 118.5]}], "end": [{"atom": "H238", "bonds_angstrom": {"H240": 0.774}}, {"atom": "H239", "bonds_angstrom": {"Si6": 1.519}}, {"atom": "H240", "bonds_angstrom": {"H238": 0.774, "Hf169": 2.214}, "bond_angles_degrees": [86.0]}, {"atom": "Si6", "bonds_angstrom": {"H239": 1.519, "Si14": 2.326, "Si13": 2.345, "Si7": 2.425}, "bond_angles_degrees": [104.4, 106.0, 107.6, 109.5, 114.0, 114.5]}]}, "near_atoms_in_HSE06_angstrom": {"start": {"H240": [1.62, -0.04, -0.61], "H239": [2.31, -0.32, -0.68], "H238": [-0.29, -0.08, 0.0], "Si6": [-0.41, 0.26, 1.49], "Hf169": [-1.74, -1.25, -1.66], "O137": [0.44, 1.92, -2.19], "O225": [-0.27, -0.71, -2.9], "O125": [-2.04, 2.46, -0.12], "Si7": [-2.0, 2.06, 1.45], "Si13": [-1.29, -1.6, 2.58], "O152": [-0.44, -2.86, -1.75], "Si14": [1.48, 1.1, 2.62], "O121": [2.4, 2.76, -0.03], "O158": [-2.64, 0.54, -2.14], "Hf174": [2.74, 2.22, -1.91], "O123": [-2.96, -2.43, -0.28], "Si3": [3.06, 2.26, 1.35], "Si5": [-2.45, -3.11, 1.14], "O119": [2.83, -3.04, -0.42], "O167": [2.45, -1.9, -3.08], "O187": [2.41, 0.98, -3.57], "O155": [4.1, 0.58, -1.88], "O118": [4.26, 1.2, 1.0], "O120": [-4.63, 0.06, -0.17], "Si21": [-2.61, -0.27, 4.0], "Si10": [-3.85, 1.18, 2.65], "O131": [-2.88, -2.1, -2.99], "Si24": [0.24, 2.54, 4.0], "Hf143": [-4.83, 1.21, -1.8], "Hf212": [4.01, -0.57, -3.59], "Si2": [-5.4, 0.15, 1.25]}, "top, those over 0.1 Å from the start": {"H240": [0.0, 0.0, 0.0], "H239": [0.74, 0.23, 0.31], "H238": [-1.4, -0.36, -0.06], "Si6": [-0.27, 0.33, 1.76], "O125": [-1.94, 2.4, -0.13], "Si14": [1.62, 1.18, 2.81], "O121": [2.36, 2.65, 0.0], "O158": [-2.73, 0.54, -2.32], "O123": [-3.08, -2.55, -0.33], "O131": [-3.03, -2.15, -3.02], "Si24": [0.28, 2.62, 4.06]}, "end, those over 0.1 Å from the start": {"H240": [-2.16, -0.26, 0.26], "H239": [0.05, -0.04, 0.05], "H238": [-2.89, -0.2, 0.03], "Si6": [-0.24, 0.26, 1.51], "Si7": [-1.9, 2.03, 1.44], "Si14": [1.57, 1.12, 2.7], "O158": [-2.69, 0.53, -2.24], "O123": [-3.05, -2.57, -0.33]}}, "run_times": ["r²SCAN relaxation in our DFT code (237 atoms): 120 s on 16 vCPUs (AMD EPYC).", "r²SCAN single point with a search for lower states in our DFT code, 4 runs (237 to 239 atoms): 243 to 787 s each on 16 vCPUs (AMD EPYC, Intel Xeon).", "sketches of the reaction's routes from a model of springs: 6 s on 2 vCPUs (AMD EPYC).", "searches for saddles and their ends with a learned potential, and not DFT (239 atoms): 59 s on one shared H100.", "r²SCAN single point in our DFT code, 2 runs (239 atoms): 59 to 100 s each on 16 vCPUs (AMD EPYC, Intel Xeon).", "r²SCAN relaxation of a reaction's end in our DFT code, 2 runs (239 atoms): 262 to 491 s each on 16 vCPUs (Intel Xeon).", "r²SCAN elastic band in our DFT code (239 atoms): 4,568 s on 16 vCPUs (Intel Xeon).", "HSE06 relaxation in our DFT code (237 atoms): 712 s on 16 vCPUs (AMD EPYC).", "HSE06 single point with a search for lower states in our DFT code, 4 runs (237 to 239 atoms): 1,194 to 2,497 s each on 32 vCPUs (AMD EPYC, Intel Xeon).", "HSE06 relaxation of a reaction's end in our DFT code, 2 runs (239 atoms): 707 to 835 s each on 16 vCPUs (AMD EPYC, Intel Xeon).", "HSE06 elastic band in our DFT code (239 atoms): 5,486 s on 32 vCPUs (AMD EPYC).", "HISS single point with a search for lower states in our DFT code, 4 runs (237 to 239 atoms): 1,332 to 3,291 s each on 32 vCPUs (AMD EPYC, Intel Xeon).", "RPBE single point with a search for lower states in our DFT code, 4 runs (237 to 239 atoms): 152 to 254 s each on 16 vCPUs (AMD EPYC, Intel Xeon).", "r²SCAN+rVV10 single point with a search for lower states in our DFT code, 4 runs (237 to 239 atoms): 256 to 357 s each on 16 vCPUs (AMD EPYC, Intel Xeon).", "r²SCAN displacements of hydrogen in our DFT code, 3 runs (239 atoms): 740 to 1,775 s each on 16 vCPUs (AMD EPYC, Intel Xeon)."]}